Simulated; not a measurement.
{"formula": "KH2At", "space_group": "P2_1/m", "property": "one free layer's structure and bands, and the energy to peel it off the crystal", "method": {"name": "r²SCAN+rVV10, with HSE06 for the gap that is marked so", "program": "dft", "known_error": "In our tests its exfoliation energies lay within the wide scatter of measurements for three crystals and 35% under the one measurement for a fourth, the gaps of 11 monolayers were on average a fifth narrower than tunnelling spectra give on a substrate (which itself narrows them), and the ionisation energies of three dichalcogenides were within 0.15 eV of the usual values on a substrate, so that with the narrow gaps their affinities came out 0.4 to 0.6 eV too large, while wide-gap BN's ionisation energy was 1.5 eV too small. Those tests were all without HSE06."}, "notes": ["The layer's other figures leave out spin–orbit coupling.", "The shortest contact between the crystal's layers is H–H.", "The layer was relaxed with about 14 Å of vacuum between its images, keeping its symmetry, and wasn't tested for distortions or unstable vibrations. Its cell is converged to about 0.3% by its stress, with any steps made between relaxations in fixed cells.", "The space group and the ground state are the bulk crystal's, as are the sizes of the errors in the later notes, though their warnings about the method hold for the layer too.", "The remaining notes are on the crystal's structure and ground state.", "Nearly all the compounds of At from which the hull is built are copies of like elements' compounds, so a missing competing phase is likelier than usual.", "Spin–orbit coupling, left out unless a result names it, is strong in At. In our r²SCAN tests it raised four astatides' formation energies by 0.2 eV per At atom, lowered KAtF₄'s by as much, and narrowed the astatides' gaps by up to 0.9 eV.", "The gap in r²SCAN+rVV10 is typically 20 to 30% too narrow, by our tests.", "With spin–orbit coupling a gap in r²SCAN+rVV10 is usually too narrow, so it needn't be nearer the real one than the gap without."], "caution": "Some of these results are doubtful; see the notes after them.", "values": {"exfoliation_energy_meV_per_Å2": 3.1, "exfoliation_energy_meV_per_atom": 10, "exfoliation_energy_without_relaxing_the_layer_meV_per_Å2": 4.0, "layer_band_gap_eV": 4.23, "layer_gap_is_direct": true, "layer_valence_top_at": "Γ", "layer_conduction_bottom_at": "Γ", "layer_band_gap_hse06_eV": 4.57, "layer_band_gap_with_spin_orbit_eV": 3.43, "layer_ionisation_energy_eV": 5.71, "layer_electron_affinity_eV": 1.48, "layer_magnetic_order": "none", "layer_thickness_between_outermost_nuclei_Å": 9.25, "layer_strain_when_freed_percent": {"least": -1.2, "greatest": 0.3}, "layer_spacing_in_the_crystal_Å": 9.4, "shortest_contact_between_layers_Å": 2.48}, "structure": {"free_layer": {"layer_group_in_its_standard_setting": "p2_1/m11", "cell": {"a": 4.992, "b": 5.046, "gamma": 90.0}, "columns": ["element", "x", "y", "height_Å"], "atoms": [["K", 0.25, 0.75, -1.674], ["K", 0.75, 0.25, 1.674], ["H", 0.2096, 0.6763, -4.627], ["H", 0.2096, 0.8237, -4.627], ["H", 0.7904, 0.1763, 4.627], ["H", 0.7904, 0.3237, 4.627], ["At", 0.7499, 0.25, -1.91], ["At", 0.2501, 0.75, 1.91]], "relaxed_in": "r²SCAN+rVV10"}, "bulk_crystal": {"cell": {"a": 4.978, "b": 5.108, "c": 9.49, "beta": 98.06}, "sites": [["K", "2e", 0.2991, 0.25, 0.1826], ["H", "4f", 0.3554, 0.677, 0.5377], ["At", "2e", 0.1961, 0.25, 0.8022]], "relaxed_in": "r²SCAN+rVV10", "starting_structure": "a guess, made by putting other elements into another crystal's structure, with its cell estimated from like compounds, by learned potentials and a fit to DFT's volumes"}}, "ground_state": {"method": "r²SCAN+rVV10", "program": "dft", "energy_above_hull_meV_per_atom": 39, "magnetic_order": "none"}, "notes_on_the_results": {"notes": ["The exfoliation energy lies outside the usual range, so it may be wrong.", "The layer changes its shape when it's freed, with atoms moving by up to 1.2 Å.", "Where the edges lie is less sure than the gap, since other valleys may come close.", "In HSE06, by the DFT code, at the same positions and without spin–orbit coupling, the layer's gap is 4.57 eV, direct or nearly so. The crystal's gap in HSE06 is 4.53 eV.", "In the DFT code's r²SCAN+rVV10, the layer's gap is 3.43 eV with spin–orbit coupling and 4.23 eV without.", "The lowest empty level lies so near the vacuum's that it may be a diffuse state, which spreads out from the layer's faces. Its depth, and so the gap and the affinity, can depend much on the functional."]}, "run_times": {"this_property": ["r²SCAN+rVV10 single point, 11 runs (8 atoms): from 14 s (75 k-points) to 45 s (25 k-points, cell with vacuum) on 4 vCPUs (Intel Xeon), summing to 4.4 min.", "r²SCAN+rVV10 relaxation in a fixed cell, 6 runs (8 atoms): from 16 s (25 k-points, cell with vacuum, 2 steps) to 3.2 min (25 k-points, cell with vacuum, 11 steps) on 16 vCPUs, summing to 5.4 min.", "r²SCAN+rVV10 single point with band energies, 2 runs (8 atoms, 25 k-points, bands at 62 k-points, cell with vacuum): 24 to 28 s each on 16 vCPUs (Intel Xeon).", "r²SCAN+rVV10 single point with band energies, 2 runs (8 atoms, 25 k-points, bands at 10 k-points, cell with vacuum): 44 s each on 4 vCPUs (Intel Xeon).", "HSE06 single point with band energies, 2 runs (8 atoms, bands at 1 k-point): 10 s (24 k-points) and 23 s (12 k-points, cell with vacuum) on 16 vCPUs (Intel Xeon).", "r²SCAN+rVV10+SOC single point with band energies, 2 runs (8 atoms, 18 k-points, cell with vacuum): 54 s (with a search for the band edges over many further k-points) and 62 s (bands at 12 k-points) on 16 vCPUs (Intel Xeon).", "Together these used 2.7 vCPU-hours."]}}